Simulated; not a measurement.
{"formula": "ZnSnF6", "space_group": "R-3", "property": "point defect", "of": {"defect": "Fe on Sn's site"}, "method": {"name": "r²SCAN supercell at one k-point, searched from several starting structures in PBEsol, corrected for its size, and set against HSE06's band edges", "program": "VASP 6.6.1, with our DFT code for the band edges and the permittivity, and pydefect 0.10.1 for the correction", "known_error": "Twenty-nine levels of Ti to Cu, nearly all in tetrahedral semiconductors, were 0.2 eV from measured ones on average, but both in gaps of over 3.5 eV were 0.8 too high; formation energies were 0.5 eV off for Schottky and Frenkel pairs, nearly all in halides, and a like calculation of neutral oxygen vacancies was 0.8 eV off."}, "notes": ["Charges from +2 to −4 were calculated, in a supercell of 64 atoms whose images lie 10.3 Å apart. There, at one mean-value k-point, away from Γ, VASP relaxed 34 defect structures with PBEsol, and then, with r²SCAN, the best at each charge that the defect held. A relaxation stops, often at its first step in the second functional, once it is predicted to gain under 4 meV more in the first or 8 meV in the second, and that gain is counted. One that runs out of steps may have up to 50 meV left. The size correction (after Kumagai and Oba) uses a static permittivity of 5.7 to 6.4 by axis.", "Only the nearest neighbours are listed, so longer bonds may be left out.", "The remaining notes are on the crystal's structure and ground state.", "The gap of a halide in r²SCAN is typically 25 to 35% too narrow, by our tests."], "caution": "Some of these results are doubtful; see the notes after them.", "structure": {"cell": {"a": 5.137, "c": 13.936}, "sites": [["Zn", "3a", 0, 0, 0], ["Sn", "3b", 0, 0, 0.5], ["F", "18f", 0.0037, 0.373, 0.2488]], "relaxed_in": "r²SCAN", "starting_structure": "a calculated one from the Materials Project"}, "values": {"stable_charges": null, "transition_levels": null, "formation_energy_with_fermi_level_at_valence_band_top_eV": null, "formation_energy_with_fermi_level_in_mid_gap_eV": null}, "ground_state": {"method": "r²SCAN", "program": "our DFT code", "energy_above_hull_meV_per_atom": 0, "magnetic_order": "none"}, "notes_on_the_results": {"notes": ["The band edges are HSE06's, by our DFT code, 6.4 eV apart. Aligned by the mean electrostatic potential, HSE06's valence-band top lies 1.34 eV below r²SCAN's, and its conduction-band bottom 0.41 eV above r²SCAN's, whose gap is 4.61 eV with the supercell's settings. These values leave out spin–orbit coupling, which hardly changes the ground state's gap. Unless it is said below, a deep level stays put while those edges move, so its depth changes by that edge's shift.", "The defect's levels aren't settled, since at a charge of +2, 0, −2 and −4 a run didn't finish or didn't settle.", "The study goes on without counting those runs of the defect, so none of the numbers below is settled. That leaves no calculated state at a charge of +2, though one there may be stable. It may lie far lower, so any formation energy below may be far too high, and any charge beyond those that were calculated is a guess. As the Fermi level rises through the gap, the defect's charge goes from +1 to 0, then −1. (+1/0) lies 2.12 eV above the valence-band top and 4.24 eV below the conduction-band bottom. (0/−1) lies 2.84 eV above the valence-band top and 3.52 eV below the conduction-band bottom.", "At a charge of −1, with five unpaired electrons and 87% of the atoms' spin on one Fe, it has 6 F at 1.94 Å, where Sn had 6 F at 1.97 Å. At a charge of 0, with four unpaired electrons and 89% of the atoms' spin on one Fe, it has 6 F at 1.85 Å, where Sn had 6 F at 1.97 Å. At a charge of +1, with three unpaired electrons and 86% of the atoms' spin on one Fe, it has 6 F at 1.78 Å, where Sn had 6 F at 1.97 Å.", "Formation energy, not settled: 0.60 eV with the Fermi level in mid-gap (−1.18 eV at the valence-band top and −2.58 eV at the conduction-band bottom), under the conditions of growth that favour the defect most, with chemical potentials, counted from the elements at 0 K, of −7.21 eV for Fe and −9.38 eV for Sn, in equilibrium with F₂ gas at 1000 K and 1 bar, solid ZnF₂ from the Materials Project and solid FeF₃ from the Materials Project. Where the energy is below zero, the defect would form until it had moved the Fermi level.", "At a charge of 0 the defect can capture an electron from the conduction-band bottom, which frees 3.52 eV. Its luminescence isn't settled, since its levels aren't, so these numbers are only for information. The atoms then move, by 1.7 amu^½ Å in mass-weighted distance, and give 1.25 eV to phonons, so the emission peaks at 2.27 eV. Of that relaxation, 0.56 eV is the correction for the cell's size, mostly for the ions' polarisation beyond it. The motion and its forces are only those within the cell. By the forces that set off that motion, the phonons' mean energy is 73 meV, and so the Huang–Rhys factor is 17. That makes the band 0.71 eV wide at half its height in the cold, and 0.75 eV at 300 K. The two states' parabolas cross 1.0 eV up, which is the classical barrier to capture without light. Any error in HSE06's gap passes into these energies.", "At a charge of +2, +1, 0, −2 and −4 at least one starting structure didn't settle, or rearranged the whole cell, and is left out. Where Fe has a partly filled d or f shell, its levels are less sure, since r²SCAN misplaces such a shell."]}, "run_times": {"this_property": ["Our DFT code, r²SCAN single point (8 atoms, 98 k-points): 6 s on 4 vCPUs (AMD EPYC).", "Our DFT code, HSE06 single point (8 atoms, 4×4×4 k-mesh): 11 s on 16 vCPUs (AMD EPYC).", "Our DFT code, r²SCAN single point with band energies (8 atoms, 6×6×6 k-mesh, bands at 4 k-points): 7 s on 4 vCPUs (AMD EPYC).", "Our DFT code, r²SCAN DFPT Γ-point phonons, permittivity and Born charges with their ground state (8 atoms, 98 k-points, further k-points of its own for the field's response): 11 s on 16 vCPUs (AMD EPYC).", "pydefect, finite-size charge corrections, 31 runs: 2 to 3 s each on 4 vCPUs, summing to 75 s.", "Its runs, timed or not, include those on the perfect crystal, and any on an element, but not those behind its hull of competing phases."]}}